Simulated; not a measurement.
{"formula": "CrFe3Rh4", "space_group": "P4/mmm", "property": "magnetic ground state among collinear orders", "method": {"name": "r²SCAN", "program": "dft", "known_error": "On metals of V to Ni other than oxides and halides in our tests, it told rightly whether a magnet has a net moment or is an antiferromagnet in 82 of 96, made strong magnets' net moments 14% too large on average, and gave moments to 13 of 22 that have no magnetic order. Its competing phases and elements may have used any of our builds. Put on one zero, their energies agreed within 0.13 meV per atom in nine of ten, but about one magnetic run in fifty ended in another state."}, "notes": ["The moments are spins alone, and a site's is that within a sphere whose radius is about 0.4 of its atom's shortest bond.", "A label such as Fe1 counts that element's sites, in the structure's order.", "Moments that are too large can reverse the polarisation's sign, as they do in iron.", "r²SCAN puts the magnetic metals Cr, Fe and Co too low in energy beside many of their compounds, so one that has been made can seem unstable, most of all where that element is among its competing phases.", "In our tests r²SCAN made most magnetic metals' net moments too large, a few by over half. A weak moment can be several times too large, and even a large one may not be real."], "caution": "Some of these results are doubtful; see the notes after them.", "values": {"magnetic_order": "ferrimagnetic", "kind_of_order_is_decided_in_this_method": true, "net_moment_μB_per_formula_unit": 13.42, "magnetisation_T": 1.44, "site_moments_μB": {"Cr": [2.98, -3.23], "Fe1": [3.44, 3.4], "Fe2": 3.45, "Fe3": 3.47, "Rh": [0.92, 0.89]}, "spin_polarisation_at_fermi_level_percent": -23, "list_of_orders": [{"order": "the ground state's order (spins opposed in half of the Cr–Fe1 pairs at 3.00 Å, none of the Fe2–Fe3 pairs at 3.00 Å and half of the Cr–Fe2 pairs at 3.01 Å)", "energy_meV_per_magnetic_atom": -10.9}, {"order": "parallel spins", "energy_meV_per_magnetic_atom": 0}, {"order": "Cr opposed to Fe (spins opposed in all of the Cr–Fe1 pairs at 3.00 Å, none of the Fe2–Fe3 pairs at 3.00 Å and all of the Cr–Fe2 pairs at 3.01 Å)", "energy_meV_per_magnetic_atom": 2.3}]}, "structure": {"cell": {"a": 4.231, "c": 6.06}, "sites": [["Cr", "1a", 0, 0, 0], ["Fe", "1b", 0, 0, 0.5], ["Fe", "1c", 0.5, 0.5, 0], ["Fe", "1d", 0.5, 0.5, 0.5], ["Rh", "4i", 0, 0.5, 0.2568]], "relaxed_in": "r²SCAN", "starting_structure": "a calculated one from the Alexandria database"}, "ground_state": {"method": "r²SCAN", "program": "dft", "energy_above_hull_meV_per_atom": 33}, "notes_on_the_results": {"notes": ["By their coarse meshes of k-points, the list's energies can be several meV off.", "The polarisation is averaged over about 0.1 eV, and is negative since it favours the minority spin.", "The crystal's relaxation moved far from the starting structure.", "The crystal's relaxation began in space group Pmma with 16 atoms in the primitive cell, and ended within 0.03 Å of the higher symmetry of space group P4/mmm.", "Spins are opposed in half of the Cr–Fe2 pairs at 2.99 Å and in none of the Fe1–Fe3 pairs at 2.99 Å.", "This is the lowest state found from 57 collinear starts. The list's distances and energies, per Cr or Fe atom, are from rougher runs with fewer k-points, on the structure relaxed from parallel spins. With the two compared states relaxed and with the full k-points, this state lies 17.4 meV per Cr or Fe atom below parallel spins. The list leaves out further states, from +31 up.", "In its magnetic order, a distortion shifts atoms by up to 0.06 Å, which is averaged out in the structure that is given.", "The ground state leaves out spin–orbit coupling, which is strong on Rh, and can change or remove the moments, and with them the order and any gap."]}}